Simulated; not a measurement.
{"formula": "ZnSiAs2", "space_group": "I-42d", "property": "point defect", "of": {"defect": "P on Si's site"}, "method": {"name": "r²SCAN supercell at one k-point, searched from several starting structures in PBEsol, corrected for its size, and set against HSE06's band edges", "program": "VASP 6.6.1, with our DFT code for the band edges and the permittivity, and pydefect 0.10.1 for the correction", "known_error": "Twenty donors' levels were 0.15 eV from measured ones on average, but the seven deeper than 0.1 eV were 0.4 off and the worst 1.4; formation energies were 0.5 eV off for Schottky and Frenkel pairs, nearly all in halides, and a like calculation of neutral oxygen vacancies was 0.8 eV off."}, "notes": ["The remaining notes are on the crystal's structure and ground state.", "The gap in r²SCAN is typically 20 to 30% too narrow, by our tests."], "caution": "Some of these results are doubtful; see the notes after them.", "values": {"host_band_gap_eV": 1.77, "stable_charges": [1, 0, -1], "transition_levels": [{"charges": "+1/0", "above_valence_band_eV": 1.23, "below_conduction_band_eV": 0.54}, {"charges": "0/-1", "above_valence_band_eV": 1.45, "below_conduction_band_eV": 0.32}], "formation_energy_with_fermi_level_at_valence_band_top_eV": {"+1": 0.3, "0": 1.53, "-1": 2.98, "-2": 4.98, "-3": 7.15}, "formation_energy_with_fermi_level_in_mid_gap_eV": 1.19, "growth_for_these_energies": {"favours_the_defect": "most", "chemical_potentials_from_elements_at_0_K_eV": {"P": -0.25, "Si": -0.45}, "in_equilibrium_with": ["elemental As", "solid ZnAs₂ from the Materials Project", "solid ZnSiP₂ from the Materials Project"]}, "unpaired_electrons": {"+1": 0, "0": 1, "-1": 0}, "capture_of_a_carrier": {"charge_before": 0, "captures": "hole", "zero_phonon_line_eV": 1.22, "relaxation_energy_eV": 0.18, "mean_phonon_energy_meV": 28, "huang_rhys_factor": 6.6, "classical_barrier_to_nonradiative_capture_eV": 1.49, "emission_peak_if_radiative_eV": 1.04, "emission_width_at_300_K_eV": 0.24}}, "structure": {"cell": {"a": 5.606, "c": 10.926}, "sites": [["Zn", "4a", 0, 0, 0], ["Si", "4b", 0, 0, 0.5], ["As", "8d", 0.2628, 0.25, 0.125]], "relaxed_in": "r²SCAN", "starting_structure": "a calculated one from the Materials Project"}, "ground_state": {"method": "r²SCAN", "program": "our DFT code", "energy_above_hull_meV_per_atom": 0, "magnetic_order": "none"}, "notes_on_the_results": {"notes": ["Charges from +1 to −3 were calculated, in a supercell of 48 atoms whose images lie 10.4 Å apart. There, at one mean-value k-point, away from Γ, VASP relaxed 16 defect structures with PBEsol, and then, with r²SCAN, the best at each charge that the defect held. A relaxation stops, often at its first step in the second functional, once it is predicted to gain under 4 meV more in the first or 8 meV in the second, and that gain is counted. One that runs out of steps may have up to 50 meV left. The size correction (after Kumagai and Oba) uses a static permittivity of 12.6.", "Aligned by the mean electrostatic potential, HSE06's valence-band top lies 0.22 eV below r²SCAN's, and its conduction-band bottom 0.12 eV above r²SCAN's, whose gap is 1.43 eV with the supercell's settings. Unless it is said below, a deep level stays put while those edges move, so its depth changes by that edge's shift.", "At a charge of +1, it has 4 As at 2.36 Å, where Si had 4 As at 2.37 Å. At a charge of 0, with one unpaired electron and 68% of the atoms' spin on one P and three As, it has 4 As at 2.40 to 2.45 Å, where Si had 4 As at 2.37 Å. At a charge of −1, it has 3 As at 2.33 to 2.36 Å, where Si had 4 As at 2.37 Å, and lies 1.3 Å off the site.", "At a charge of 0 the defect can capture a hole from the valence-band top, which frees 1.22 eV. The atoms then move, by 2.0 amu^½ Å in mass-weighted distance, and give 0.18 eV to phonons, so the emission peaks at 1.04 eV. Of that relaxation, 0.02 eV is the correction for the cell's size, mostly for the ions' polarisation beyond it. The motion and its forces are only those within the cell. By the forces that set off that motion, the phonons' mean energy is 28 meV, and so the Huang–Rhys factor is 6.6. That makes the band 0.17 eV wide at half its height in the cold, and 0.24 eV at 300 K. The two states' parabolas cross 1.5 eV up, which is the classical barrier to capture without light. Any error in HSE06's gap passes into these energies. Stiff modes rule the phonons' mean energy, so the Huang–Rhys factor is a lower bound. In our tests in GaN, this method's emission peaks were 0.15 to 0.9 eV too low.", "These further numbers aren't settled. At a charge of 0 the search for a trapped electron found one that is bound by 0.60 eV, but only 22% of it lies on its leading atom. The distortion that traps the electron costs 0.23 eV, so that its light would peak at 0.94 eV.", "The charge 0 is stable by only 0.11 eV, which is within this method's error, so it may not be stable at all. Only the nearest neighbours are listed, so longer bonds may be left out."]}, "run_times": {"this_property": ["Our DFT code, r²SCAN single point (8 atoms, 75 k-points): 4 s on 4 vCPUs (AMD EPYC).", "Our DFT code, HSE06 single point with band energies (8 atoms, 5×5×5 k-mesh, bands at 3 k-points): 44 s on 16 vCPUs (AMD EPYC).", "Our DFT code, r²SCAN single point with band energies (8 atoms, 5×5×5 k-mesh, bands at 4 k-points): 4 s on 4 vCPUs (AMD EPYC).", "Our DFT code, r²SCAN DFPT Γ-point phonons, permittivity and Born charges with their ground state (8 atoms, 147 k-points, 9×9×9 k-mesh for the density and further k-points of its own for the field's response): 49 s on 16 vCPUs (AMD EPYC).", "pydefect, finite-size charge corrections, 22 runs: 1 to 3 s each on 4 vCPUs, summing to 43 s.", "Its runs, timed or not, include those on the perfect crystal, and any on an element, but not those behind its hull of competing phases."]}}